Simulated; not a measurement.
{"formula": "PdIrSbO6", "space_group": "P-31c", "property": "Bader charges", "method": {"name": "r²SCAN, with Bader's analysis of the density", "program": "our DFT code", "known_error": "In our tests on over 100 crystals, our DFT code's and VASP's mean charges of an element differed by 0.01 e in the median, and by about 0.3 e at most, in perchlorates, where our DFT code's match a calculation with all the electrons."}, "notes": ["A Bader charge is not an oxidation state: in a salt it's usually smaller, and in an alloy it also counts how the atoms share the space.", "Our own script averages the atoms' charges, and gives any maximum of the density on a bond between two like atoms of a non-metal or metalloid to those atoms.", "Electrons between the atoms, as in an electride, count as an atom's unless the density has a maximum there.", "The values leave out spin–orbit coupling.", "The remaining notes are on the crystal's structure and ground state.", "Without a U, r²SCAN can turn an insulating oxide or halide with moments into a metal.", "The magnetic orders were compared without spin–orbit coupling, which is strong on Ir, and can change which is lowest.", "r²SCAN can give a metal moments that are too large, or that the real one lacks, and can choose the wrong order."], "structure": {"cell": {"a": 5.204, "c": 8.881}, "sites": [["Pd", "2b", 0, 0, 0], ["Ir", "2c", "1/3", "2/3", 0.25], ["Sb", "2d", "2/3", "1/3", 0.25], ["O", "12i", 0.0051, 0.3593, 0.1306]], "relaxed_in": "r²SCAN", "starting_structure": "a calculated one from the Alexandria database"}, "values": {"mean_charges_e": {"Pd": 1.27, "Ir": 1.96, "Sb": 2.98, "O": -1.04}, "mean_basin_volumes_Å3": {"Pd": 13.9, "Ir": 11.5, "Sb": 9.3, "O": 11.6}}, "ground_state": {"method": "r²SCAN", "program": "our DFT code", "energy_above_hull_meV_per_atom": 98, "magnetic_order": "ferrimagnetic"}, "run_times": {"this_property": ["Our DFT code, r²SCAN single point with Bader charges (18 atoms, 600 k-points, spin-polarised): 25 s on 16 vCPUs (AMD EPYC)."]}}